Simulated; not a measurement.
{"formula": "Zr2TiNi4P4", "space_group": "Pm", "property": "plasma frequency and Fermi velocity", "method": {"name": "r²SCAN", "program": "The DFT code and BoltzTraP2 26.3.1", "known_error": "In our tests on 28 metals, its plasma frequencies missed the measured ones by 13% in the median and were mostly too high, most of all in the magnets Fe and FeSn, at 1.7 and 2.6 times the measured."}, "notes": ["BoltzTraP2 interpolated the bands from 950 irreducible k-points. The sums over the Fermi surface are at 300 K, without spin–orbit coupling. The plasma frequency is Drude's, unscreened. All electrons are taken to have one mean free path λ, which isn't calculated. Correlations that make electrons heavier are left out."], "caution": "Some of these results are doubtful; see the notes after them.", "structure": {"cell": {"a": 6.128, "b": 3.651, "c": 6.962, "beta": 90.78}, "sites": [["Zr", "1a", 0, 0, 0], ["Zr", "1b", 0.0525, 0.5, 0.6259], ["Ti", "1a", 0.5048, 0, 0.1435], ["Ni", "1a", 0.3896, 0, 0.7521], ["Ni", "1a", 0.8874, 0, 0.3743], ["Ni", "1b", 0.1721, 0.5, 0.2559], ["Ni", "1b", 0.6668, 0.5, 0.8708], ["P", "1a", 0.2845, 0, 0.4303], ["P", "1a", 0.7476, 0, 0.6832], ["P", "1b", 0.3074, 0.5, 0.9431], ["P", "1b", 0.78, 0.5, 0.2051]], "relaxed_in": "r²SCAN", "starting_structure": "a calculated one from the Open Quantum Materials Database"}, "values": {"plasma_frequency_eV": 1.07, "rms_fermi_velocity_1e5_m_per_s": 1.84, "resistivity_times_mean_free_path_1e-16_ohm_m2": 87.7, "lowest_plasma_frequency_eV": 0.91, "highest_plasma_frequency_eV": 1.19, "resistivity_times_mean_free_path_along_best_axis_1e-16_ohm_m2": 76.3, "resistivity_times_mean_free_path_along_worst_axis_1e-16_ohm_m2": 123}, "ground_state": {"method": "r²SCAN", "program": "dft", "energy_above_hull_meV_per_atom": 94, "magnetic_order": "none"}, "notes_on_the_results": {"notes": ["The plasma frequency is 1.19 eV at 7° from [10−1], 1.08 along b and 0.91 along [101], with a root mean square of 1.07. On their own k-mesh, these sums have 0.18 states per eV and atom at the Fermi level.", "The resistivity times λ is 76.3 × 10⁻¹⁶ Ω m² at 8° from [10−1], 77.0 along b and 123 along [101], with a harmonic mean of 87.7.", "In this method it has few carriers, whose number rests on a slight overlap of the bands, so these figures are only rough."]}, "run_times": {"this_property": ["r²SCAN single point with band energies, 5 runs (11 atoms, 288 k-points): from 21 s (bands at 365 k-points) to 64 s (bands at 320 k-points) on 16 vCPUs (Intel Xeon), summing to 3.5 min.", "BoltzTraP2, band interpolation and Boltzmann transport, 3 runs (11 atoms, 5 bands): from 3 s (140 irreducible k-points) to 5 s (950 irreducible k-points) on 4 vCPUs (AMD EPYC), summing to 12 s.", "Together these used 57 vCPU-minutes."]}}